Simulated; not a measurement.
{"formula": "MgMnInO4", "space_group": "P4_122", "property": "band gap and magnetic moments under pressure", "method": {"name": "r²SCAN+U (U = 1.7 eV on Mn), from cells of slightly less and more volume with the shape and atoms relaxed, at 0 K", "program": "dft", "known_error": "In our tests of r²SCAN on nine mostly stiff crystals without moments, the gap's dE/d ln V was on average 1.0 eV from the measured one and its dE/dP 7 meV per GPa, though a soft crystal's error per GPa can be many times that, and those tests say nothing of a magnet's slopes."}, "notes": ["The remaining notes are on the crystal's structure and ground state.", "In our tests on oxides, the gap in r²SCAN with a U missed measured ones by 0.5 eV on average, and was about as often too wide as too narrow.", "r²SCAN+U can choose the wrong magnetic order, or give one to a crystal that really has none."], "caution": "Some of these results are doubtful; see the notes after them.", "values": {"gap_slope_with_pressure_meV_per_GPa": -6.4, "gap_slope_with_log_volume_eV": 0.99, "least_direct_gap_slope_with_log_volume_eV": 0.78, "log_moment_slope_with_log_volume": 0.2, "hydrostatic_bulk_modulus_GPa": 156}, "structure": {"cell": {"a": 5.961, "c": 9.115}, "sites": [["Mg", "4a", 0, 0.2462, 0], ["Mn", "4b", 0.5, 0.2441, 0], ["In", "4c", 0.2564, 0.2564, 0.375], ["O", "8d", 0.0208, 0.2599, 0.7621], ["O", "8d", 0.2606, 0.4674, 0.9911]], "relaxed_in": "r²SCAN+U (U = 1.7 eV on Mn)", "starting_structure": "a calculated one from the Open Quantum Materials Database"}, "ground_state": {"method": "r²SCAN+U", "program": "dft", "energy_above_hull_meV_per_atom": 35, "band_gap_eV": 1.24, "magnetic_order": "antiferromagnetic"}, "notes_on_the_results": {"notes": ["With 2% less and more volume (steps of 0.02 in ln V), and the shape and atoms relaxed, in the same magnetic order, the pressure changes by +3.27 and −2.97 GPa, which is a bulk modulus of 156 GPa. Each 1% of volume changes a by 0.30% and c by 0.40%.", "The r²SCAN+U gap changes by −19 meV when squeezed and by +20 meV when stretched, so dE/d ln V is 0.99 eV and dE/dP is −6.4 meV per GPa.", "The least direct gap changes by −15 meV when squeezed and by +16 meV when stretched, so its dE/d ln V is 0.78 eV and its dE/dP is −5.0 meV per GPa.", "The integral of the spin density's size, which is 0.60 μB per atom, changes by −0.39% when squeezed and by +0.40% when stretched, so d ln m/d ln V is 0.20.", "A slope of under 1 eV in the volume is within the method's error, so even its sign is unsure."]}, "run_times": {"this_property": ["r²SCAN+U relaxation in a fixed cell, 5 runs (56 atoms, 64 k-points, spin-polarised): from 63 s to 2.2 min (both of those: 3 steps) on 16 vCPUs, summing to 7.4 min.", "r²SCAN+U single point with band energies, 3 runs (56 atoms, 64 k-points, bands at 22 k-points, spin-polarised): 64 s to 2.2 min each on 16 vCPUs, summing to 4.5 min.", "Together these used 3.2 vCPU-hours."]}}